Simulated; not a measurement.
{"formula": "RbInGa2Cl8", "space_group": "P-3", "property": "electric field gradients and quadrupole couplings", "method": {"name": "r²SCAN+rVV10", "program": "dft", "known_error": "In our tests on 74 crystals, 83 quadrupole couplings of various elements lay typically 10% from the measured ones, and within 25% four times in five, though small ones can be far off."}, "notes": ["The gradients are for atoms at rest. Vzz is the tensor's principal value of largest size. A coupling is the size of eQVzz/h, for the isotope's tabulated quadrupole moment Q (Stone, IAEA, INDC(NDS)-0833, 2021). A site's number counts its element's sites in the structure's order.", "Spin–orbit coupling is left out, which can move the gradients at and beside In. In our tests it moved some heavy elements' by next to nothing, and Bi's in Bi₂Se₃ by over half.", "The remaining notes are on the crystal's structure and ground state.", "The gap of a halide in r²SCAN+rVV10 is typically 25 to 35% too narrow, by our tests."], "values": {"sites": {"Rb": {"Vzz_1e21_V_per_m2": 0.043, "asymmetry": 0.0, "isotope": "87Rb", "quadrupole_coupling_size_MHz": 0.14, "highest_NQR_line_MHz": 0.07}, "In": {"Vzz_1e21_V_per_m2": -3.42, "asymmetry": 0.0, "isotope": "115In", "quadrupole_coupling_size_MHz": 63.9, "highest_NQR_line_MHz": 10.7}, "Ga": {"Vzz_1e21_V_per_m2": -0.28, "asymmetry": 0.0, "isotope": "69Ga", "quadrupole_coupling_size_MHz": 1.17, "highest_NQR_line_MHz": 0.583}, "Cl1": {"Vzz_1e21_V_per_m2": 16.6, "asymmetry": 0.0, "Vzz_axis": "along c (towards a neighbouring Ga)", "isotope": "35Cl", "quadrupole_coupling_size_MHz": 32.8, "highest_NQR_line_MHz": 16.4}, "Cl2": {"Vzz_1e21_V_per_m2": 16.6, "asymmetry": 0.1, "Vzz_axis": "towards a neighbouring Ga", "isotope": "35Cl", "quadrupole_coupling_size_MHz": 32.9, "highest_NQR_line_MHz": 16.5}}}, "structure": {"cell": {"a": 6.365, "c": 10.41}, "sites": [["Rb", "1a", 0, 0, 0], ["In", "1b", 0, 0, 0.5], ["Ga", "2d", "1/3", "2/3", 0.2147], ["Cl", "2d", "1/3", "2/3", 0.0054], ["Cl", "6g", 0.005, 0.3441, 0.2811]], "relaxed_in": "r²SCAN+rVV10", "starting_structure": "a calculated one from the Alexandria database"}, "ground_state": {"method": "r²SCAN+rVV10", "program": "dft", "energy_above_hull_meV_per_atom": 26, "magnetic_order": "none"}, "notes_on_the_results": {"notes": ["By Löwdin's projections, Cl1's p orbital along the axis of Vzz holds 1.62 electrons, and the two across it 1.92 each on average; Cl2's p orbital along the axis of Vzz holds 1.61 electrons, and the two across it 1.90 each on average. These counts move charge from anions to cations, so they compare only between sites with like neighbours, and to about 0.03 electron. In our tests such counts followed large changes of a gradient, but not always those of about 10%."]}, "run_times": {"this_property": ["r²SCAN+rVV10 single point with electric field gradients (12 atoms, 150 k-points): 9 s on 16 vCPUs (Intel Xeon).", "r²SCAN+rVV10 single point (12 atoms, 150 k-points): 13 s on 16 vCPUs (Intel Xeon).", "Together these used 5.9 vCPU-minutes."]}}